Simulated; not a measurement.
{"formula": "AuAlSe2", "space_group": "P4_2/m", "property": "surface energy and band edges", "of": {"face": "(1 0 0)", "termination": "half a plane of Au, with Se at 1.44 Å beneath it as cut"}, "method": {"name": "r²SCAN+rVV10 on a slab, with HSE06 for the band edges that are marked so", "program": "dft", "known_error": "In our tests on ten faces, ionisation energies were on average 0.4 eV off in HSE06 and 0.8 in r²SCAN, and up to 1.1 and 1.7 too low (MgO), and seven faces' affinities 0.3 and 0.4 eV off on average, and up to 0.9 and 1.2; the surface energy is untested."}, "notes": ["The cut leaves half of one plane on each side, and a face that ends in a whole plane can have very different values.", "The cut breaks 2.7 Au–Se (2.43 Å) bonds per nm², for the two new faces together.", "The slab is bare and stoichiometric. A learned potential (PET-OMat) chose its cut and starting positions, from which r²SCAN+rVV10 relaxed it, with its middle held. A reconstruction may have been missed.", "The remaining notes are on the crystal's structure and ground state.", "The gap in r²SCAN+rVV10 is typically 20 to 30% too narrow, by our tests.", "With spin–orbit coupling a gap in r²SCAN+rVV10 is usually too narrow, so it needn't be nearer the real one than the gap without."], "caution": "Some of these results are doubtful; see the notes after them.", "structure": {"cell": {"a": 5.921, "c": 6.271}, "sites": [["Au", "2c", 0, 0.5, 0], ["Al", "2e", 0, 0, 0.25], ["Se", "4j", 0.2571, 0.18, 0]], "relaxed_in": "r²SCAN+rVV10", "starting_structure": "a calculated one from the Open Quantum Materials Database", "slab": {"atoms": 64, "thickness_A": 23.7, "surface_cell": {"a": 8.62, "b": 8.62, "gamma": 86.7}}}, "values": {"surface_energy_J_per_m2": 0.29, "ionisation_energy_eV": 5.99, "electron_affinity_eV": 3.14, "ionisation_energy_hse06_eV": 6.33, "electron_affinity_hse06_eV": 2.92, "gap_at_face_eV": 2.85, "tensile_surface_stress_averaged_over_directions_N_per_m": 0.2, "outer_atoms_move_out_from_slab_middle_A": {"Au": -1.17}}, "ground_state": {"method": "r²SCAN+rVV10", "program": "dft", "energy_above_hull_meV_per_atom": 66, "magnetic_order": "none"}, "notes_on_the_results": {"notes": ["Relaxing forms new Au–Se bonds of 2.45 Å in place of severed ones.", "It moves Au atoms by up to 2.7 Å, so the values are of a face that has rearranged, and may no longer end as it was cut.", "The values leave out spin–orbit coupling, which takes the crystal's gap from 2.85 to 2.74 eV, and can move both band edges.", "The remaining notes are on the crystal's structure and ground state.", "Another structure of this formula, one built by analogy with a form of AuAlTe₂, in space group Ibam, lies 65 meV per atom below the crystal."]}, "run_times": {"this_property": ["The learned potential PET-OMat, first guess at the structure, which DFT may not use (8 atoms): 12 s on 4 vCPUs (Intel Xeon).", "The learned potential PET-OMat, screening and relaxations of candidate slabs, 3 runs (at most 128 atoms): from 39 s (1 face) to 6.5 min (13 faces) on 16 vCPUs, summing to 8.1 min.", "r²SCAN+rVV10 relaxation in a fixed cell, 6 runs (cell with vacuum): from 20 s (24 atoms, 6 k-points, 6 steps) to 96 s (64 atoms, 4 k-points, 6 steps) on 16 vCPUs (Intel Xeon), summing to 5.3 min.", "r²SCAN+rVV10 single point, 9 runs (cell with vacuum): from 14 s (24 atoms, 6 k-points) to 63 s (64 atoms, 6 k-points) on 16 vCPUs (Intel Xeon), summing to 4.8 min.", "r²SCAN+rVV10 single point, 3 runs: from 11 s (8 atoms, 72 k-points) to 29 s (16 atoms, 45 k-points) on 4 vCPUs (Intel Xeon), summing to 59 s.", "r²SCAN+rVV10 single point with band energies, 3 runs (cell with vacuum): from 56 s (64 atoms, 9 k-points, bands at 13 k-points) to 2.1 min (40 atoms, 12 k-points, bands at 29 k-points) on 16 vCPUs (Intel Xeon), summing to 4.9 min.", "r²SCAN+rVV10 single point with band energies, 2 runs (8 atoms, bands at 1 k-point): 7 s (32 k-points) and 8 s (54 k-points) on 4 vCPUs (Intel Xeon).", "HSE06 single point with band energies (8 atoms, 54 k-points, bands at 4 k-points): 20 s on 16 vCPUs (Intel Xeon).", "HSE06 single point, 3 runs (cell with vacuum): from 62 s (24 atoms, 6 k-points) to 2.6 min (40 atoms, 4 k-points) on 16 vCPUs (Intel Xeon), summing to 5.8 min.", "Together these used 7.9 vCPU-hours.", "These runs were for 3 cuts of its faces together."]}}